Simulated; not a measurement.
{"formula": "LiSr2CuAs2", "space_group": "P-6m2", "property": "refractive index and optical absorption", "method": {"name": "r²SCAN by independent particles, moved to HSE06's gap, without excitons, local fields, phonons or spin–orbit coupling", "program": "dft", "known_error": "In our tests on 54 crystals with direct gaps over 1.2 eV, it missed the refractive index measured below the gap by 3% on average, while Abbe numbers were about a quarter too high, and absorption near the edge was often only half the measured."}, "notes": ["The onsets share the error of HSE06's gap. In our tests on 80 compounds of Cu or Ag, HSE06 missed the measured gap by 0.35 eV on average, and was usually too narrow."], "caution": "Some of these results are doubtful; see the notes after them.", "structure": {"cell": {"a": 4.347, "c": 8.392}, "sites": [["Li", "1a", 0, 0, 0], ["Sr", "2h", "1/3", "2/3", 0.2503], ["Cu", "1f", "2/3", "1/3", 0.5], ["As", "1b", 0, 0, 0.5], ["As", "1e", "2/3", "1/3", 0]], "relaxed_in": "r²SCAN", "starting_structure": "a calculated one from the Open Quantum Materials Database"}, "values": {"refractive_index_at_long_wavelengths": 3.01, "electronic_permittivity": 9.07, "refractive_index_at_589_nm": 3.46, "refractive_index_at_589_nm_by_polarisation": {"across c": 3.47, "along c": 3.45}, "birefringence_at_long_wavelengths": 0.189, "birefringence_at_589_nm": 0.024, "abbe_number": null, "onset_of_direct_absorption_at_1_per_μm_eV": 1.28, "onset_above_band_gap_eV": 0.06, "onset_of_direct_absorption_at_10_per_μm_eV": 2.63, "direct_absorption_at_589_nm_per_μm": 6.3, "efficiency_of_an_ideal_solar_cell_0.5_μm_thick_by_direct_absorption_percent": 30.6}, "ground_state": {"method": "r²SCAN", "program": "dft", "energy_above_hull_meV_per_atom": 15, "magnetic_order": "none"}, "notes_on_the_results": {"notes": ["Every transition is moved up by 0.36 eV, which makes the least direct gap 1.22 eV, as in HSE06. That is also its band gap.", "The transition across r²SCAN's least direct gap, at Γ, is allowed: its Kane energy 2|p|²/m is 5.99 eV, as a mean over polarisations (9.0 across c and 0.00 along c). That is summed over the 2 transitions within about 0.03 eV of the lowest.", "Some polarisation reaches 1 per μm at 1.25 eV, and at 2.30 eV all of them do, a spread of 1.05 eV. By axis, it is first reached at 1.25 eV across c and 2.30 eV along c.", "Up to 8 eV, the mean ε₂, smoothed by 0.1 eV, has peaks of 20 at 3.1 eV, 8.7 at 4.5 eV and 8.2 at 6.5 eV.", "Light of 589 nm lies above the direct gap, so the index there is the real part of a complex one, which we haven't tested and which can change fast with the wavelength. The mean index rises by 0.6418 from 656 to 486 nm, for an Abbe number of 3.8, which doesn't count, since the crystal absorbs at or near those wavelengths.", "Sunlight (AM1.5G) offers 38.8 mA/cm² above the band gap of 1.22 eV, of which a film 500 nm thick on a mirror, with no reflection at its front, absorbs 35.8. With only the radiative loss of a perfect absorber with that gap, a film's efficiency would be 30.6%.", "The remaining notes are on the crystal's structure and ground state.", "At its size, the gap in r²SCAN is typically 20 to 40% too narrow, by our tests, and can be under half the real one."]}, "run_times": {"this_property": ["HSE06 single point (6 atoms, 144 k-points): 8 s on 16 vCPUs (AMD EPYC).", "r²SCAN single point with independent-particle optics (6 atoms, 320 k-points, 73 bands, k·p interpolation between the k-points): 45 s on 4 vCPUs (Intel Xeon).", "r²SCAN single point with independent-particle optics (6 atoms, 320 k-points, 1 k-point for the optics, 20 empty bands): 16 s on 4 vCPUs (Intel Xeon).", "Together these used 6.2 vCPU-minutes."]}}